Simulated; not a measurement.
{"formula": "HfNiIrGa", "space_group": "I-4m2", "property": "orbital make-up of the electronic states", "method": {"name": "r²SCAN, with Löwdin's projections of the states", "program": "our DFT code", "known_error": "In our tests on 61 crystals, our DFT code and VASP agreed within 0.05 eV on a centre and 1 point on a share nine times in ten, but another choice of orbitals often changes a share by 10 to 60% of itself, and typically moves a centre by 0.1 eV, or by 0.3 for an early metal's d and 0.7 for a metal's p."}, "notes": ["Our DFT code projects the states on free atoms' orbitals, made orthogonal by Löwdin's method, and our own script averages over energy, so counts and shares are approximate.", "A shell's centre is the mean energy of the middle 80% of its filled states, over all its element's atoms, and its marks are the means around their 10% and 90% points. Its count includes its share of the bonds, so a formally empty shell has one too.", "Energies are from the Fermi level, and states are counted down to −12 eV, or −17 for Hf 5d, Ga 4s and Ga 4p. A shell may have gaps between its marks, so its centre is a mean and needn't be a level. Weight in a distant band can pull a mark far out, and the centre too.", "Densities of states are of both spins, and are converged to about 5%, except beside narrow peaks and in dips. Those at the Fermi level are averaged over about 0.1 eV, so beside a steep edge they take in its tail.", "The rest of the states lies in shells that aren't named, such as most elements' outer s, or in no orbital, as between the atoms. Most metals' empty p shells aren't projected on, so their neighbours' counts and shares take in part of that weight.", "These states are calculated without spin–orbit coupling, which would split Hf 5d and Ir 5d."], "structure": {"cell": {"a": 4.023, "c": 7.292}, "sites": [["Hf", "2a", 0, 0, 0], ["Ni", "2c", 0, 0.5, 0.25], ["Ir", "2d", 0, 0.5, 0.75], ["Ga", "2b", 0, 0, 0.5]], "relaxed_in": "r²SCAN", "starting_structure": "a calculated one from the Alexandria database"}, "values": {"filled_shells": {"Hf 5d": {"electrons_per_atom": 3.1, "centre_eV": -3.41, "lower_mark_eV": -6.7, "upper_mark_eV": -0.9}, "Ni 3d": {"electrons_per_atom": 8.8, "centre_eV": -2.25, "lower_mark_eV": -3.8, "upper_mark_eV": -1.4}, "Ir 5d": {"electrons_per_atom": 8.0, "centre_eV": -3.39, "lower_mark_eV": -5.2, "upper_mark_eV": -1.6}, "Ga 4s": {"electrons_per_atom": 1.1, "centre_eV": -7.78, "lower_mark_eV": -9.6, "upper_mark_eV": -2.8}, "Ga 4p": {"electrons_per_atom": 2.5, "centre_eV": -4.01, "lower_mark_eV": -6.7, "upper_mark_eV": -1.0}}, "states_at_the_fermi_level_per_eV_per_atom": 0.33, "mean_states_per_eV_per_atom_in_ranges_from_the_fermi_level": {"−1.5 to 0 eV": 0.46, "−0.3 to 0 eV": 0.35, "0 to 0.3 eV": 0.36, "0 to 1.5 eV": 0.42}, "shares_at_the_fermi_level_percent": {"Ni 3d": 39, "Hf 5d": 21, "Ir 5d": 17, "Ga 4p": 13, "Ga 4s": 1, "the rest": 9}, "states_at_the_fermi_level_per_eV_per_atom_of_its_element": {"Hf 5d": 0.28, "Ni 3d": 0.51, "Ir 5d": 0.23, "Ga 4s": 0.01, "Ga 4p": 0.16}}, "ground_state": {"method": "r²SCAN", "program": "our DFT code", "energy_above_hull_meV_per_atom": 55, "magnetic_order": "none"}, "notes_on_the_results": {"notes": ["Within 1.5 eV of the Fermi level the density of states, per eV and atom and averaged over about 0.1 eV, is highest (1.28) at +0.50 eV. It stays above half of that from +0.33 to +0.62 eV. Within 1.5 eV of the Fermi level it is lowest (0.10) at +1.00 eV."]}, "run_times": {"this_property": ["Our DFT code, r²SCAN single point with density of states (4 atoms, 10×10×10 k-mesh, 19×19×19 k-mesh for the density of states): 62 s on 4 vCPUs (AMD EPYC)."]}}